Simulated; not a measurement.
{"fragment": "AlH(CH3)", "formula": "AlCH4", "covered_by": "Cl*, 12 in the cell, or 8.6 a nm²", "face": "Al₃Ta(110)", "about": "Part of a network of reactions for the thermal atomic layer deposition of Al3Ta on itself. The slab was cut from the crystal at rev-vdW-DF2's lattice (a = 3.846, c = 8.550 Å), and is 8.1 Å thick, with its lowest 57% of atoms held and Al outermost. In rev-vdW-DF2 it had the lowest surface energy of 23 endings of 9 low-index faces that aren't polar, each in its smallest cell, at chemical potentials midway between those of the film's equilibria with its two neighbouring solids. In rev-vdW-DF2's tests of this slab with Cl, CO and an adatom, a finer k-mesh than the energies' moved an energy of adsorption by up to 0.01 eV (0.7%), a wider cell (where the site was the same) by 0.01 eV (0.6%), and more held layers by 0.04 eV (2.3%), where the percentages are of those energies' mean size.", "method": "Plane-wave PAW DFT in our DFT code. rev-vdW-DF2 made the structures and vibrations, from starts that learned potentials proposed, and r²SCAN+rVV10, optB88-vdW and RPBE are single points on those structures. optB88-vdW is close kin to rev-vdW-DF2, so their agreement shows little. RPBE has no dispersion, so it binds large fragments too weakly, to the slab and to each other. A star marks what is adsorbed. Energies are electronic, with no zero-point energy unless they say so. PET-MAD ran with D3 dispersion. The slab is Al66Ta18, with its lowest 48 atoms held, in a cell of 1.40 nm² by 25 Å, with a dipole correction. Its k-mesh is 2×2 shifted for structures and 3×3 for energies, which are extrapolated from a Gaussian smearing of 0.2 eV. Each energy had a search for lower electronic states. rev-vdW-DF2's also tested for a magnet, and the other methods have spin only where it found one. In a bond or a structure the slab's atoms are marked (s) and the layer's (l), and z is from the slab's highest atom under the layer alone. Atoms count as bonded within 1.22 times the sum of their covalent radii plus 0.1 Å, and hollows of different stacking aren't told apart. Wavenumbers are with the slab held still, so by the reduced mass the stretch of a bond to one of its atoms is too low, by up to about half where that atom is much the lighter. The layer is held still too, so the stretch of a heavy atom's bond to one of its light atoms can be several times too low. The layer's copies are spectators, and whatever the equation names is added to them. Every structure has that same count, which stay whole on the slab but are arranged anew, and its energy is taken against the layer alone, as its own search arranged it, which needn't be the lowest way. What is added can squeeze the spectators into the rest of a small cell, which can cost more than on a wide face at this coverage. Only a metal atom that is added, bare or in a complex, may bond to spectators, and not if one of its ligands is their like. Any other bond to one counts as another species, and so as another step. Whether such a layer would form, or last at a process's temperature, isn't tested here.", "the_layer_alone_in_rev-vdW-DF2": {"copies_by_their_bonds": {"Cl to 2 Al": 7, "Cl to 2 Al and 1 Ta": 3, "Cl to 1 Al": 2}, "it_rebuilds_the_face": "It moves atoms of the slab by up to about 1.6 Å."}, "known_errors": ["Against 9 binding energies of H, O and small molecules on Ru, Rh and Ir, derived from measurements, the mean absolute error was 0.33 eV (29% of the mean size) in rev-vdW-DF2, 0.49 (43%) in r²SCAN+rVV10, 0.33 (29%) in optB88-vdW and 0.29 (25%) in RPBE. In rev-vdW-DF2, all of them were too strong. RPBE's error is mostly that of NH₃ and two alkanes, which it binds too weakly or not at all. In rev-vdW-DF2, 7 differences between them of over 0.2 eV (0.61 on average) were 25% off, and 100% had the right sign. So rev-vdW-DF2 missed our pass mark (0.2 eV and 25%, with differences under 50% off and 85% right in sign). Trends between faces are barely tested. No measured case had a halogen, a precursor or a large ligand, or was on Mo or a compound.", "In all 26 whole reactions that were checked against tabulated enthalpies (of metal halides, carbonyls and RuO₄), all four methods put the way from the gaseous precursor to the film too far uphill, by a mean 1.6 to 1.9 eV a molecule (47% to 57% of the mean size). Their spread doesn't show this error, and how it's shared among the steps is unknown.", "That check is of clean faces. Among spectators only two values were checked, water's binding among O on Ru and CO's barrier to burning among O on Rh (with 0.44 of a layer, against the measured 0.5), and the mean absolute error was 0.18 eV (20% of the mean size) in rev-vdW-DF2, 0.33 (37%) in r²SCAN+rVV10, 0.18 (21%) in optB88-vdW and 0.27 (30%) in RPBE. These are too few for a pass.", "A lower arrangement may exist. A fragment that is no step's reactant has seldom had such a start.", "Of 161 random states and tops on covered faces, a search twice as long from another seed found one lower by over 0.1 eV for 29 (18%), by 1.12 eV at most, and only a higher one for 25. It found one for 1 of the 2 that had none.", "In 14 random cases with no spin in the narrower cells, VASP's r²SCAN+rVV10 gave the saddles' heights over their two ends within 0.008 eV of this program's on average (1.0% of their mean size), and 0.04 eV at worst."], "search": "The learned potential PET-MAD relaxed 124 starts, and then 96 changes to the lowest. Some were set aside, as a spectator rose out of contact with the slab (19 starts); it broke up (12 starts); one of the slab's atoms left its site (2 starts). Another learned potential relaxed the lowest again. DFT relaxed 5 of the proposed structures.", "reaction": "Al(solid) + CH4(g) → AlH(CH3)*", "its_energy_eV": {"covered": {"rev-vdW-DF2": 0.02, "r²SCAN+rVV10": -0.08, "optB88-vdW": -0.11, "RPBE": 0.73, "range": "0.84 eV, 357% of their mean size (0.13 eV without RPBE)", "signs": "differ, but only by RPBE's"}, "clean": {"rev-vdW-DF2": 0.04, "r²SCAN+rVV10": 0.01, "optB88-vdW": -0.05, "RPBE": 0.38}}, "rise_from_the_clean_face_eV": {"rev-vdW-DF2": -0.02, "r²SCAN+rVV10": -0.09, "optB88-vdW": -0.06, "RPBE": 0.35, "range": "0.44 eV, 338% of their mean size (0.07 eV without RPBE)", "signs": "differ, but only by RPBE's"}, "in_rev-vdW-DF2": {"bonded": "Al to 2 Al and 1 Ta; H to 1 Al; Al to a spectator's Cl", "bonded_on_the_clean_face": "Al to 3 Al and 1 Ta; H to 1 Al", "bonds_to_the_slab_Å": {"Al1–Al(s)": [2.65, 2.92], "Al1–Ta(s)": [2.87], "H6–Al(s)": [1.66]}, "own_bonds_Å": {"Al1–C2": 1.97, "C2–H3": 1.1, "C2–H4": 1.1, "C2–H5": 1.1, "Al1–H6": 1.78}, "bader_charge_e": 0.09, "bader_charges_e": {"Al1": 1.59, "C2": -0.69, "H3": 0.02, "H4": 0.01, "H5": 0.01, "H6": -0.85}, "work_function_eV": {"the_layer_alone": 5.0, "with_it": 5.18}, "wavenumbers_cm-1": "111 166 175 193 212 243 467 610 675 686 1172 1209 1399 1402 1591 2945 3017 3059", "to_the_nearest_spectators_Å": ["Al1–Cl(l) 2.38", "H6–Cl(l) 2.50", "Al1–Cl(l) 3.16"], "structure_Å": "Al1 0.00 0.00 0.52; C2 -0.69 -0.12 2.36; H3 -0.01 0.46 3.00; H4 -1.70 0.27 2.50; H5 -0.66 -1.17 2.70; H6 0.89 -1.54 0.50; Ta(s) -0.71 0.19 -2.26; Al(s) 0.70 -2.00 -1.08; Al(s) 0.65 2.45 -0.95; Cl(l) 2.07 1.04 1.07; Cl(l) 2.26 -2.86 2.13; Cl(l) -0.56 3.08 0.94"}, "doubts": ["Some of these results are doubtful; see the notes after them."], "notes_on_the_results": {"doubts": ["AlH(CH3)*, with the layer, moves an atom of the slab by about 1.67 Å, so it doesn't simply lie on the face as that was cut.", "In rev-vdW-DF2 1 of 5 starts of AlH(CH3)* didn't stay as they were. The lowest of those became Al(CH3)* + H*, 0.30 eV above the given state, which may be short-lived."]}, "run_times": ["a search for a fragment's layers with the learned potential PET-MAD (108 atoms): 2,797 s on 16 vCPUs (AMD EPYC).", "anneals by molecular dynamics, and relaxations with a learned potential, and not DFT (96 atoms): 98 s on one shared H100.", "relaxations with a learned potential, and not DFT, 2 runs (96 to 102 atoms): 1 to 2 s each on one shared H100.", "rev-vdW-DF2 relaxation of a slab in our DFT code, 10 runs (96 to 102 atoms): 95 to 385 s each on 16 vCPUs (AMD EPYC, Intel Xeon).", "rev-vdW-DF2 single point on a slab in our DFT code, with a search for lower electronic states, 5 runs (96 to 102 atoms): 44 to 472 s each on 16 vCPUs (AMD EPYC, Intel Xeon).", "a search for a fragment's poses with the learned potential PET-MAD (90 atoms): 188 s on 16 vCPUs (AMD EPYC).", "a search for a fragment's poses among spectators with the learned potential PET-MAD (102 atoms): 727 s on 16 vCPUs (AMD EPYC).", "r²SCAN+rVV10 single point on a slab in our DFT code, with a search for lower electronic states, 3 runs (96 to 102 atoms): 120 to 197 s each on 16 vCPUs (AMD EPYC).", "optB88-vdW single point on a slab in our DFT code, with a search for lower electronic states, 3 runs (96 to 102 atoms): 90 to 131 s each on 16 vCPUs (AMD EPYC, Intel Xeon).", "RPBE single point on a slab in our DFT code, with a search for lower electronic states, 3 runs (96 to 102 atoms): 45 to 63 s each on 16 vCPUs (AMD EPYC, Intel Xeon).", "rev-vdW-DF2 force constants of an adsorbate by finite differences in our DFT code (102 atoms): 1,950 s on 16 vCPUs (Intel Xeon)."]}